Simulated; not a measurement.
{"formula": "La2MoO6", "space_group": "I4_1/acd", "property": "point defect", "of": {"defect": "interstitial Mo"}, "method": {"name": "HSE06 supercell at one k-point, with the atoms held where r²SCAN left them after a search in PBEsol, and corrected for its size", "program": "VASP 6.6.1, with our DFT code for the band gap and the permittivities, and pydefect 0.10.1 for the correction", "known_error": "This sort of defect wasn't checked systematically, but donors' levels deeper than 0.1 eV were 0.3 eV from measured ones on average, and anion vacancies' 0.5 eV."}, "notes": ["Charges from +6 to −2 were calculated, in a supercell of 144 atoms whose images lie 11.6 Å apart. There, at one mean-value k-point, away from Γ, VASP relaxed 23 defect structures with PBEsol, and then, with r²SCAN, the best at each charge that the defect held. A relaxation stops, often at its first step in the second functional, once it is predicted to gain under 4 meV more in the first or 8 meV in the second, and that gain is counted. One that runs out of steps may have up to 50 meV left. The size correction (after Kumagai and Oba) uses a static permittivity of 13.6 to 15.5 by axis.", "The remaining notes are on the crystal's structure and ground state.", "In a wide-gap oxide of Ti, V, Nb, Ta, Mo or W, the gap in r²SCAN is typically 0 to 15% below the measured edge of absorption, by our tests."], "caution": "Some of these results are doubtful; see the notes after them.", "values": {"host_band_gap_eV": 4.0, "stable_charges": null, "transition_levels": [{"charges": "+6/+5", "above_valence_band_eV": 1.72, "below_conduction_band_eV": 2.28}, {"charges": "+5/+4", "above_valence_band_eV": 1.99, "below_conduction_band_eV": 2.01}, {"charges": "+4/+3", "above_valence_band_eV": 2.05, "below_conduction_band_eV": 1.95}, {"charges": "+3/+1", "above_valence_band_eV": null, "below_conduction_band_eV": null}, {"charges": "+1/0", "above_valence_band_eV": 3.11, "below_conduction_band_eV": 0.89}, {"charges": "0/-1", "above_valence_band_eV": 3.65, "below_conduction_band_eV": 0.35}]}, "structure": {"origin_choice": 2, "cell": {"a": 5.8, "c": 32.116}, "sites": [["La", "16d", 0, 0.25, 0.0385], ["Mo", "8a", 0, 0.25, 0.375], ["O", "16e", 0.2439, 0, 0.25], ["O", "32g", 0.1667, 0.0816, 0.8398]], "relaxed_in": "r²SCAN", "starting_structure": "a calculated one from the Materials Project"}, "ground_state": {"method": "r²SCAN", "program": "our DFT code", "energy_above_hull_meV_per_atom": 0, "magnetic_order": "none"}, "notes_on_the_results": {"notes": ["VASP then ran HSE06 on eight of the defect's structures and on the perfect cell, with the atoms held. Those are the states that were stable in r²SCAN or might become so, with any other spin that lay lowest in PBEsol but that neither of the two could hold, and the hybrid hasn't tested any other charge. The valence-band top is the perfect cell's highest level, moved by r²SCAN's step from its k-point to the true top, and the gap of 4.0 eV is HSE06's by our DFT code.", "The study in r²SCAN has these doubts. The closed shell at a charge of +2 came out unstable beside a stable open one, from whose structure it wasn't started. So a lower form or spin of it may have been missed, and its energy and levels aren't settled. That charge may be the lowest in mid-gap, so the energy there isn't settled. The hybrid ran only on its structures, so a level beside a charge of +2 isn't settled here either.", "As the Fermi level rises through the gap, the defect's charge seems to go from +6 to +5, then +4, then +3, then +1, then 0, then −1. (+6/+5) lies 1.72 eV above the valence-band top and 2.28 eV below the conduction-band bottom. (+5/+4) lies 1.99 eV above the valence-band top and 2.01 eV below the conduction-band bottom. (+4/+3) lies 2.05 eV above the valence-band top and 1.95 eV below the conduction-band bottom. (+3/+1) isn't settled, and came out 2.43 eV above the valence-band top and 1.57 eV below the conduction-band bottom. It takes more than one electron at once (negative U), and there the charge +2 lies 0.16 eV higher. (+1/0) lies 3.11 eV above the valence-band top and 0.89 eV below the conduction-band bottom. (0/−1) lies 3.65 eV above the valence-band top and 0.35 eV below the conduction-band bottom.", "Counting from the valence-band top, the study from r²SCAN's energies, in the same gap, has (+6/+4) at 1.84 eV; (+4/+3) at 2.17 eV; (+3/+1) at 2.46 eV; (+1/0) at 2.97 eV; (0/−1) at 3.57 eV. Not all of that study's levels are settled.", "At a charge of +4, with two unpaired electrons and 75% of the atoms' spin on one Mo, it has 6 O at 1.93 to 2.08 Å. At a charge of +3, with one unpaired electron and 83% of the atoms' spin on two Mo, it has 6 O at 1.97 to 2.13 Å. At a charge of +5, with one unpaired electron and 80% of the atoms' spin on one Mo, it has 5 O at 1.76 to 2.04 Å, and one La atom has moved 2.0 Å away from it. At a charge of +6, it has 5 O at 1.76 to 1.98 Å, and one La atom has moved 2.1 Å away from it. At a charge of +1, with one unpaired electron and 70% of the atoms' spin on one Mo, it has 6 O at 2.02 to 2.23 Å.", "At a charge of −1, HSE06 leaves a force of 1.2 eV/Å, net of any in the perfect cell, on an atom, so that state might gain up to some tenths of an eV by relaxing.", "Where Mo has a partly filled d or f shell, its levels are less sure, since its structures and spins come from semilocal functionals, and a hybrid too can misplace such a shell. At a charge of +6 the correction for the cell's size is 3.7 eV. It takes the charge as a point, and hasn't been tested here at so high a charge, so what rests on that state is less sure than usual.", "Each charge's spin was chosen at a k-point that splits degenerate levels, and in PBEsol unless another came close there, so a higher one may be the true one. Only its likeliest places were calculated, so a lower one may have been missed. At a charge of +5 and +6 it has pushed one La so far that it may have taken that atom's site, and left that atom as the interstitial. The two may then cost less apart. Only the nearest neighbours are listed, so longer bonds may be left out.", "The charge +4 is stable by only 0.03 eV, which is within this method's error, so it may not be stable at all. In the study in r²SCAN, the last electron at a charge of −1 is bound hardly more deeply, if at all, than one that traps itself in the perfect crystal, which gains 0.80 eV with its self-interaction avoided. So it may belong or pass to the host, and that charge may not be stable. In such a compound of Mo, HSE06's gap may be too wide as well as too narrow, and the levels' depths err with it."]}, "run_times": {"this_property": ["Our DFT code, r²SCAN single point (36 atoms, 25 k-points): 23 s on 4 vCPUs (AMD EPYC).", "Our DFT code, HSE06 single point with band energies (36 atoms, 25 k-points, bands at 3 k-points): 5.9 min on 16 vCPUs (AMD EPYC).", "Our DFT code, r²SCAN single point with band energies (36 atoms, 49 k-points, bands at 4 k-points): 15 s on 16 vCPUs (AMD EPYC).", "Our DFT code, r²SCAN DFPT Γ-point phonons, permittivity and Born charges with their ground state (36 atoms, 25 k-points, further k-points of its own for the field's response): 2.3 min on 16 vCPUs (AMD EPYC).", "pydefect, finite-size charge corrections, 36 runs: 2 to 4 s each on 4 vCPUs, summing to 97 s.", "Its runs, timed or not, include those on the perfect crystal, and the semilocal search for the defect's structures."]}}